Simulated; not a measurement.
{"formula": "SrLaO2(O2)", "space_group": "Cm", "property": "effective masses", "method": {"name": "r²SCAN without spin–orbit coupling or phonons, as the bare bands' conductivity masses, averaged over each edge's carriers at 300 K", "program": "Our DFT code and BoltzTraP2 26.3.1", "known_error": "We have no test on magnets or on bands as narrow as its electrons' and holes', whose masses depend strongly on the functional, and whose real carriers often hop as small polarons."}, "notes": ["A carrier's mass is the harmonic mean over directions.", "The distance to the next band is the least at one k-point, among the states within 0.1 eV of the edge.", "A density-of-states mass is that of one band with both spins which would hold as many carriers.", "The moments are held in their order, which a real crystal may have lost at 300 K. Another order, even of nearly the same energy, can halve or double a heavy mass.", "Coordinates of k are in the reciprocal axes of the conventional cell.", "The remaining notes are on the crystal's structure and ground state.", "Where the moments lie on non-metals, the gap in r²SCAN can be far narrower than a hybrid functional's.", "r²SCAN can choose the wrong magnetic order, or give one to a crystal that really has none."], "caution": "Some of these results are doubtful; see the notes after them.", "structure": {"cell": {"a": 6.924, "b": 4.14, "c": 7.007, "beta": 97.97}, "sites": [["Sr", "2a", 0, 0, 0], ["La", "2a", 0.3975, 0, 0.418], ["O", "2a", 0.0513, 0, 0.3739], ["O", "2a", 0.3538, 0, 0.0932], ["O", "2a", 0.6332, 0, 0.7701], ["O", "2a", 0.7708, 0, 0.654]], "relaxed_in": "r²SCAN", "starting_structure": "a calculated one from the Alexandria database"}, "values": {"electron_mass_mₑ": 3.7, "electron_masses_by_direction_mₑ": {"at 18° from a": 2.5, "at 18° from the normal to the ab plane": 4.6, "along b": 5.6}, "electron_density_of_states_mass_mₑ": 3.6, "effective_density_of_conduction_states_at_300_K_per_cm3": 1.7e+20, "conduction_bottom_at": "near k = (0, 0.2, 0.49)", "distance_to_the_next_conduction_band_of_its_spin_eV": 4.18, "distance_to_the_conduction_bottom_of_the_other_spin_eV": 4.08, "hole_mass_mₑ": 3.4, "hole_masses_by_direction_mₑ": {"at 16° from the normal to the ab plane": 2.0, "at 16° from a": 4.3, "along b": 6.6}, "hole_density_of_states_mass_mₑ": 2.3, "effective_density_of_valence_states_at_300_K_per_cm3": 8.9e+19, "valence_top_at": "zone-boundary point k = (1, 0, −0.5)", "distance_to_the_next_valence_band_of_its_spin_eV": 0.29, "distance_to_the_valence_top_of_the_other_spin_eV": 0.22}, "ground_state": {"method": "r²SCAN", "program": "our DFT code", "energy_above_hull_meV_per_atom": 90, "magnetic_order": "ferromagnetic", "kind_of_order_is_decided_in_this_method": false}, "repeats": [{"of": "a calculation of effective masses", "report": ["Carrier masses, on the structure that our DFT code relaxed, by BoltzTraP2 on VASP's bands in r²SCAN without spin–orbit coupling, whose gap is 0.31 eV. They are averaged over the carriers in all of a band edge's valleys at 300 K, with one relaxation time. Below, k is in the reciprocal axes of the conventional cell.", "Electrons, whose edge lies at a point near k = (0, 0.2, 0.49): 2.45 mₑ at 17° from a, 4.61 at 17° from the normal to the ab plane and 5.59 along b, with a harmonic mean of 3.73. Their density-of-states mass, that of one band with both spins which would hold as many carriers as all their valleys do, is 3.58 mₑ. At the edge's own wavevector, the next band of its spin lies 4.53 eV higher. Among the states within 0.1 eV of the edge, that vertical distance falls to about 4.16 eV. The other spin's edge lies about 4.07 eV higher.", "Holes, whose edge lies at the zone-boundary point k = (1, 0, −0.5): 2.03 mₑ at 16° from the normal to the ab plane, 4.27 at 16° from a and 6.75 along b, with a harmonic mean of 3.43. Their density-of-states mass, that of one band with both spins which would hold as many carriers as all their valleys do, is 2.36 mₑ. At the edge's own wavevector, the next band of its spin lies 0.53 eV lower. Among the states within 0.1 eV of the edge, that vertical distance falls to about 0.28 eV. The other spin's edge lies about 0.21 eV lower.", "Each run chooses its own uniform k-mesh, which here has 500 points, so part of any difference from another run may be the mesh's."], "run_times": {"this_calculation": ["BoltzTraP2, band interpolation and Boltzmann transport (6 atoms, 5 bands, 413 irreducible k-points): 9 s on 4 vCPUs (AMD EPYC)."]}}], "notes_on_the_results": {"notes": ["HSE06 puts the valence top near k = (1, 0.29, −0.5), so the holes' masses may differ from these.", "The gap of these bands, 0.29 eV, is well under HSE06's, 1.76, so their edges may be other states than the real ones, or have other shapes.", "The remaining notes are on the crystal's structure and ground state.", "The magnetic order is undecided, since the lowest states are too close to rank with confidence.", "The gap depends on the order: in r²SCAN and on the same k-points, another state, with opposed spins and no net moment, has a gap that is 0.13 eV wider."]}, "run_times": {"this_property": ["Our DFT code, r²SCAN single point with band energies, 4 runs (6 atoms, 384 k-points, spin-polarised): from 12 s (bands at 320 k-points) to 20 s (bands at 286 k-points) on 16 vCPUs (AMD EPYC), summing to 64 s.", "Our DFT code, r²SCAN single point with band energies, 2 runs (6 atoms, 384 k-points, spin-polarised): 19 s (bands at 1 k-point) and 26 s (bands at 24 k-points) on 4 vCPUs (AMD EPYC).", "BoltzTraP2, band interpolation and Boltzmann transport (6 atoms, 5 bands, 411 irreducible k-points): 7 s on 4 vCPUs (AMD EPYC).", "Together these used 21 vCPU-minutes."]}}